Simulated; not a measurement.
{"formula": "K2NaCrF6", "space_group": "Fm-3m", "property": "lattice thermal conductivity", "of": {"temperature_K": 600}, "method": {"name": "the phonons' Boltzmann equation by relaxation times, with three-phonon and isotope scattering but none by spins, and wave-like tunnelling between branches, on forces from r²SCAN+U", "program": "The DFT code and phono3py 4.13, with our own scripts for the force constants", "known_error": "In our tests near 300 K, some in PBEsol, crystals that were too anharmonic for this method or had imaginary modes came out at 0.3 to 4 times the measured value."}, "notes": ["The forces are those of the ferromagnetic state that was calculated, at 0 K. Heat that the spins carry is left out, and so is their scattering of phonons. That scattering would lower the lattice's part, above all where the spins are disordered. In our test at 300 K, MnF₂, MnO and MnTe, and NiO and Fe₂O₃ with a U, came out at 0.7 to 1.4 times their measured conductivities, but Cr₂O₃ at 3.4 times.", "The remaining notes are on the crystal's structure and ground state.", "In our tests on five chlorides and bromides, the gap in r²SCAN with a U was up to 1.5 eV too narrow. We have tested no fluoride, whose gap may be several eV too narrow.", "r²SCAN+U can choose the wrong magnetic order, or give one to a crystal that really has none."], "caution": "Some of these results are doubtful; see the notes after them.", "values": {"conductivity_W_per_m_K": null}, "structure": {"cell": {"a": 8.239}, "sites": [["K", "8c", 0.25, 0.25, 0.25], ["Na", "4a", 0, 0, 0], ["Cr", "4b", 0.5, 0.5, 0.5], ["F", "24e", 0.2682, 0, 0]], "relaxed_in": "r²SCAN+U (U = 1 eV on Cr)", "starting_structure": "a measured one from the Crystallography Open Database"}, "ground_state": {"method": "r²SCAN+U", "program": "dft", "energy_above_hull_meV_per_atom": 0, "magnetic_order": "ferromagnetic", "kind_of_order_is_decided_in_this_method": false}, "notes_on_the_results": {"notes": ["The conductivity isn't settled, since the fitted force constants give imaginary phonons, among them one of 7i cm⁻¹ at Γ, with 100% of its kinetic energy on F, which may be the fit's error or a real instability.", "With the imaginary modes simply left out, phono3py gives 0.75 W/(m K) at 600 K, as a mean over directions. That is by relaxation times and tunnelling, and without four-phonon scattering. It may be far off, and counts as no value. In our test in DFT, five real crystals with modes of up to 110i cm⁻¹ came out at 0.3 to 1.9 times their measured conductivities.", "Its harmonic spectrum, by frozen waves, leaves it unsettled whether any mode is imaginary. The lowest came out at 12i cm⁻¹ at Γ.", "The remaining notes are on the crystal's structure and ground state.", "The magnetic order is undecided, since the lowest states are too close to rank with confidence.", "The gap depends on the order: in r²SCAN+U and on the same k-points, another state, with opposed spins and no net moment, has a gap that is 0.07 eV wider."]}, "run_times": {"this_property": ["Drawing of randomly displaced supercells: 1 s on 4 vCPUs (Intel Xeon).", "r²SCAN+U single point, 52 runs (spin-polarised): from 8 s (30 atoms, 18 k-points) to 20 s (50 atoms, 12 k-points) on 16 vCPUs (AMD EPYC), summing to 12 min.", "r²SCAN+U single point, 4 runs (30 atoms, 9 k-points, spin-polarised): 17 to 23 s each on 4 vCPUs (AMD EPYC), summing to 80 s.", "PBEsol+U single point, 2 runs (10 atoms, spin-polarised): 6 s (4×4×4 k-mesh) and 10 s (7×7×7 k-mesh) on 4 vCPUs (AMD EPYC).", "PBEsol+U relaxation (10 atoms, 4×4×4 k-mesh, spin-polarised, 5 steps): 11 s on 4 vCPUs (AMD EPYC).", "PBEsol+U single point with band energies, 3 runs (10 atoms, 7×7×7 k-mesh, spin-polarised): from 10 s (bands at 26 k-points) to 12 s (bands at 34 k-points) on 4 vCPUs (AMD EPYC), summing to 33 s.", "PBEsol+U DFPT permittivity and Born charges with their ground state (10 atoms, 4×4×4 k-mesh, further k-points of its own for the field's response, spin-polarised): 23 s on 4 vCPUs (AMD EPYC).", "phono3py, harmonic phonons, after a fit of force constants to given forces (10 atoms, 729 q-points): 13 s on 16 vCPUs (AMD EPYC).", "phono3py, phonon Boltzmann transport by relaxation times with three-phonon scattering, after a fit of force constants to given forces (10 atoms, 729 q-points): 27 s on 16 vCPUs (AMD EPYC).", "Together these used 3.5 vCPU-hours."]}}